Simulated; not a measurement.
{"formula": "La4NiIr3", "space_group": "Pmm2", "property": "Mössbauer parameters", "of": {"nucleus": "193Ir"}, "method": {"name": "r²SCAN", "program": "dft", "known_error": "These runs use's own PAW data, which differ from the ground state's."}, "notes": ["Spin–orbit coupling is left out, which can move the gradients at and beside Ir. In our tests it moved some heavy elements' by next to nothing, and Bi's in Bi₂Se₃ by over half."], "values": {"sites": {"Ir1": {"isomer_shift_mm_per_s": 2.41, "quadrupole_splitting_mm_per_s": 2.74, "Vzz_1e21_V_per_m2": 17.8, "asymmetry": 0.04, "Vzz_axis": "along a"}, "Ir2": {"isomer_shift_mm_per_s": 2.34, "quadrupole_splitting_mm_per_s": 2.5, "Vzz_1e21_V_per_m2": 16.1, "asymmetry": 0.24, "Vzz_axis": "along a"}, "Ir3": {"isomer_shift_mm_per_s": 2.41, "quadrupole_splitting_mm_per_s": 2.44, "Vzz_1e21_V_per_m2": 15.4, "asymmetry": 0.42, "Vzz_axis": "along a"}}, "mean_isomer_shift_mm_per_s": 2.39}, "structure": {"cell": {"a": 4.031, "b": 4.217, "c": 11.208}, "sites": [["La", "1a", 0, 0, 0], ["La", "1b", 0, 0.5, 0.2738], ["La", "1c", 0.5, 0, 0.4931], ["La", "1d", 0.5, 0.5, 0.7746], ["Ni", "1a", 0, 0, 0.7029], ["Ir", "1b", 0, 0.5, 0.566], ["Ir", "1c", 0.5, 0, 0.2247], ["Ir", "1d", 0.5, 0.5, 0.0411]], "relaxed_in": "r²SCAN", "starting_structure": "a calculated one from the Alexandria database"}, "ground_state": {"method": "r²SCAN", "program": "dft", "energy_above_hull_meV_per_atom": 28, "magnetic_order": "none"}, "notes_on_the_results": {"notes": ["The parameters are for atoms at rest. Velocities are for the γ ray of 73 keV. The splitting has the sign of eQVzz, for the ground level's tabulated quadrupole moment Q of +751 mb (Stone, IAEA, INDC(NDS)-0833, 2021). A site's number counts its element's sites in the structure's order.", "By Löwdin's projections in the DFT code, Ir1's d orbitals hold 8.20 electrons, and dxy + dx²−y² − (dxz + dyz)/2 − dz² is −0.06, with z along the axis of Vzz; Ir2's d orbitals hold 8.17 electrons, and dxy + dx²−y² − (dxz + dyz)/2 − dz² is −0.04, with z along the axis of Vzz; Ir3's d orbitals hold 8.15 electrons, and dxy + dx²−y² − (dxz + dyz)/2 − dz² is −0.05, with z along the axis of Vzz. These counts move charge from anions to cations, so they compare only between sites with like neighbours, and to about 0.03 electron. A positive imbalance makes Vzz more positive, but uneven p orbitals, which aren't counted, often outweigh it.", "The isomer shift is against Ir metal, from the density at the nucleus by a straight line that is fitted to the measured shifts of 7 sites. So few sites make the known error itself unsure, and five of them are complex ions, which we calculated in salts of our own choice."]}, "run_times": {"this_property": ["r²SCAN single point with electric field gradients (8 atoms, 2,100 k-points): 44 s on 16 vCPUs (Intel Xeon).", "r²SCAN single point with electric field gradients on a coarser k-mesh as a check (8 atoms, 968 k-points): 2.3 min on 4 vCPUs (Intel Xeon).", "r²SCAN single point (8 atoms, 432 k-points): 94 s on 4 vCPUs (AMD EPYC).", "Together these used 27 vCPU-minutes."]}}